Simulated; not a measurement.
{"formula": "Na2Cr2O7·2H2O", "space_group": "P2_1", "property": "orbital make-up of the electronic states", "method": {"name": "r²SCAN, with Löwdin's projections of the states", "program": "our DFT code", "known_error": "In our tests on 61 crystals, our DFT code and VASP agreed within 0.05 eV on a centre and 1 point on a share nine times in ten, but another choice of orbitals often changes a share by 10 to 60% of itself, and typically moves a centre by 0.1 eV, or by 0.3 for an early metal's d and 0.7 for a metal's p."}, "notes": ["Our DFT code projects the states on free atoms' orbitals, made orthogonal by Löwdin's method, and our own script averages over energy, so counts and shares are approximate.", "A shell's centre is the mean energy of the middle 80% of its filled states, over all its element's atoms, and its marks are the means around their 10% and 90% points. Its count includes its share of the bonds, so a formally empty shell has one too.", "What a shell has below the lowest energy that is counted, as in the 2s bands of N, O and F, is left out, so its count can be short.", "Energies are from the valence-band top, and states are counted down to −12 eV. A shell may have gaps between its marks, so its centre is a mean and needn't be a level. Weight in a distant band can pull a mark far out, and the centre too.", "The shares of the highest filled and the lowest empty state are means over any states that are degenerate with them. Those within 0.3 eV can differ, since a flatter band nearby can outweigh that state.", "The rest of the states lies in shells that aren't named, such as most elements' outer s, or in no orbital, as between the atoms. Most metals' empty p shells aren't projected on, so their neighbours' counts and shares take in part of that weight.", "The remaining notes are on the crystal's structure and ground state.", "In a chromate or an alkali metal's vanadate, the gap in r²SCAN can be too wide, as four were by 15 to 23% in our tests."], "structure": {"cell": {"a": 6.055, "b": 10.669, "c": 12.656, "beta": 95.05}, "sites": [["Na", "2a", 0.0365, 0, 0.2442], ["Na", "2a", 0.1076, 0.4734, 0.4694], ["Na", "2a", 0.3234, -0.0004, 0.7722], ["Na", "2a", 0.3465, 0.5121, 0.9835], ["Cr", "2a", 0.1489, 0.3192, 0.1972], ["Cr", "2a", 0.1618, 0.8178, 0.0119], ["Cr", "2a", 0.3552, 0.7621, 0.5489], ["Cr", "2a", 0.4416, 0.31, 0.6648], ["O", "2a", -0.0013, 0.9055, 0.0732], ["O", "2a", 0.0087, 0.5985, 0.3106], ["O", "2a", 0.1065, 0.6727, 0.0319], ["O", "2a", 0.1148, 0.8479, 0.8742], ["O", "2a", 0.1194, 0.7997, 0.4905], ["O", "2a", 0.1172, 0.3352, 0.3209], ["O", "2a", 0.1349, 0.0819, 0.4201], ["O", "2a", 0.1938, 0.3368, 0.6956], ["O", "2a", 0.2184, 0.1784, 0.1725], ["O", "2a", 0.3157, 0.5894, 0.8056], ["O", "2a", 0.3226, 0.4191, 0.1563], ["O", "2a", 0.3427, 0.1197, 0.9288], ["O", "2a", 0.3818, 0.82, 0.6665], ["O", "2a", 0.3808, 0.6115, 0.5531], ["O", "2a", 0.3904, 0.913, 0.2813], ["O", "2a", 0.4187, 0.8455, 0.0478], ["O", "2a", 0.4331, 0.3243, 0.5248], ["O", "2a", 0.4808, 0.6705, 0.3012], ["H", "2a", 0.0349, 0.1856, 0.6811], ["H", "2a", 0.1137, 0.172, 0.4167], ["H", "2a", 0.151, 0.6042, 0.2814], ["H", "2a", 0.197, 0.1311, 0.9542], ["H", "2a", 0.295, 0.0717, 0.4271], ["H", "2a", 0.3464, 0.6755, 0.7878], ["H", "2a", 0.4049, 0.2039, 0.9281], ["H", "2a", 0.4297, 0.5421, 0.7731]], "relaxed_in": "r²SCAN", "starting_structure": "a calculated one from the Materials Project"}, "values": {"filled_shells": {"Cr 3d": {"electrons_per_atom": 3.9, "centre_eV": -3.38, "lower_mark_eV": -4.2, "upper_mark_eV": -2.4}, "O 2p": {"electrons_per_atom": 4.7, "centre_eV": -2.03, "lower_mark_eV": -4.7, "upper_mark_eV": -0.3}, "H 1s": {"electrons_per_atom": 0.3, "centre_eV": -6.07, "lower_mark_eV": -6.5, "upper_mark_eV": -3.3}}, "shares_within_0.3_eV_of_the_valence_band_top_percent": {"O 2p": 99, "the rest": 1}, "shares_within_0.3_eV_of_the_conduction_band_bottom_percent": {"Cr 3d": 55, "O 2p": 40, "H 1s": 1, "the rest": 5}, "shares_of_the_highest_filled_state_percent": {"O 2p": 99, "the rest": 1}, "shares_of_the_lowest_empty_state_percent": {"Cr 3d": 56, "O 2p": 38, "the rest": 6}}, "ground_state": {"method": "r²SCAN", "program": "our DFT code", "energy_above_hull_meV_per_atom": 1, "magnetic_order": "none"}, "run_times": {"this_property": ["Our DFT code, r²SCAN single point with density of states (68 atoms, 36 k-points, 270-point k-mesh for the density of states): 8.9 min on 16 vCPUs (AMD EPYC)."]}}